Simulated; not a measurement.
{"formula": "Y3GaC3", "space_group": "Pmma", "property": "relaxed structure and formation energy", "method": {"name": "r²SCAN", "program": "dft", "known_error": "On alloys and other crystals with few anions or none in our tests, it missed measured formation enthalpies by 0.05 eV per atom and volumes by 1.5% on average. Its competing phases and elements may have used any of our builds. Put on one zero, their energies agreed within 0.13 meV per atom in nine of ten, but about one magnetic run in fifty ended in another state."}, "notes": ["A learned potential took the relaxation's first steps, and DFT finished it. No distortion of lower symmetry was looked for, except any that an order of spins or orbitals brings, so the crystal may be unstable against one.", "The hull is built from a list of measured and predicted phases of these elements, in the same method. Most of those were relaxed by a learned potential and then loosely by DFT, which in a few left the potential's cell as it was.", "In our tests the cohesive energies of 22 transition metals missed by 0.4 eV per atom on average, and a compound carries its elements' errors in proportion.", "The states at the Fermi level are averaged over about 0.1 eV.", "A label such as Y1 counts that element's sites, in the structure's order.", "Our list of phases has no other structure of this formula, so none was compared."], "structure": {"cell": {"a": 7.071, "b": 3.579, "c": 9.822}, "sites": [["Y", "2e", 0.25, 0, 0.0435], ["Y", "4j", 0.0109, 0.5, 0.3058], ["Ga", "2e", 0.25, 0, 0.4995], ["C", "2e", 0.25, 0, 0.2924], ["C", "4j", 0.0085, 0.5, 0.9333]], "relaxed_in": "r²SCAN", "before_relaxation": {"source": "a calculated one, made by putting other elements into a structure from the Materials Project or the Crystallography Open Database and relaxing it with the learned potential PET-OMat", "space_group": "Pmma", "cell": {"a": 7.061, "b": 3.574, "c": 9.885}, "sites": [["Y", "2e", 0.25, 0, 0.0449], ["Y", "4j", 0.0106, 0.5, 0.3039], ["Ga", "2e", 0.25, 0, 0.5009], ["C", "2e", 0.25, 0, 0.2917], ["C", "4j", 0.0064, 0.5, 0.9332]]}}, "values": {"formation_energy_eV_per_atom": -0.544, "energy_above_hull_meV_per_atom": 6, "cohesive_energy_eV_per_atom": 5.98, "band_gap_eV": 0.0, "states_at_fermi_level_per_eV_per_atom": 0.3, "unenhanced_sommerfeld_coefficient_mJ_per_K2_per_mol_of_atoms": 0.71, "density_g_per_cm3": 4.98, "volume_Å3_per_atom": 17.75, "magnetic_order": "none", "dimensions_of_bonding": 3, "is_polar": false, "nearest_neighbours_Å": {"C–C": 1.32, "Ga–C": 2.03, "Y–C": 2.35}, "neighbours": {"Y1": "9 C (1 at 2.44, 4 at 2.57 and 4 at 2.70 Å) and 8 Y (4 at 3.56, 2 at 3.58 and 2 at 3.64 Å)", "Y2": "3 C (1 at 2.35 and 2 at 2.47 Å), 4 Ga (2 at 3.11 and 2 at 3.20 Å) and 6 Y at 3.38 to 3.69 Å", "Ga": "1 C at 2.03 Å and 8 Y (4 at 3.11 and 4 at 3.20 Å)", "C1": "1 Ga at 2.03 Å and 5 Y (1 at 2.44 and 4 at 2.47 Å)", "C2": "1 C at 1.32 Å and 5 Y (1 at 2.35, 2 at 2.57 and 2 at 2.70 Å)"}, "shortest_distances_of_other_pairs_Å": {"Ga–Ga": 3.54}, "lowest_mixture_of_other_formulas": [{"formula": "Y3C4", "space_group": "P4/mnc", "share_of_atoms": 0.4, "formation_energy_eV_per_atom": -0.475, "structure_is_from": "the Materials Project"}, {"formula": "Y4C7", "space_group": "P2_1/c", "share_of_atoms": 0.314, "formation_energy_eV_per_atom": -0.451, "structure_is_from": "the Materials Project"}, {"formula": "YGa", "space_group": "Cmcm", "share_of_atoms": 0.286, "formation_energy_eV_per_atom": -0.764, "structure_is_from": "the Materials Project"}], "energy_above_that_mixture_meV_per_atom": 6}, "notes_on_the_results": {"notes": ["Through its 9 C, Y1 shares faces with 4 Y, edges with 8 Y, and corners with 4 Y. Through its 3 C, Y2 shares edges with 3 Y, and corners with 6 Y (Y–C–Y 93 to 174°). That count leaves out Ga.", "The formation energy is relative to hcp Y (ferromagnetic in r²SCAN, unlike the real metal; the moments lower that metal by about 40 meV per Y atom), α-Ga and graphite.", "The relaxed crystal is itself among the listed phases, one built by analogy with a form of Y₃AlC₃.", "No lower state came from starting with parallel spins."]}, "run_times": {"relaxation_and_ground_state": ["The learned potential PET-MAD, first guess at the structure, which DFT may not use (14 atoms): 11 s on 4 vCPUs (Intel Xeon).", "r²SCAN single point, 2 runs (14 atoms): 11 s (144 k-points, light settings) and 19 s (40 k-points, spin-polarised) on 4 vCPUs (AMD EPYC).", "r²SCAN single point, 3 runs (14 atoms): from 11 s (144 k-points, spin-polarised, light settings) to 13 s (352 k-points) on 16 vCPUs (AMD EPYC), summing to 35 s.", "r²SCAN relaxation, 2 runs (14 atoms): 12 s (162 k-points, 5 steps) and 15 s (352 k-points, 4 steps) on 16 vCPUs (AMD EPYC).", "r²SCAN single point with band energies (14 atoms, 192 k-points, bands at 186 k-points): 16 s on 16 vCPUs (AMD EPYC).", "Together these used 24 vCPU-minutes."]}}